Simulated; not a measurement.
{"what": "Modifying a surface, as before an etch: added Cl, on bare Al(100)", "coverage": "8 Cl atoms in the cell, which is 6.3 per nm², or 1/2 for each (1×1) cell of the unreconstructed face", "series": "The coverage changes, through 1, 4, 8, 12, 16 and 24 in the cell.", "method": "Plane-wave PAW DFT in our DFT code, with a smooth cutoff centred on 570 eV, a Γ-centred 3×3 mesh, a dipole correction, and Gaussian smearing of 0.2 eV, extrapolated to zero. Slabs and gases were relaxed in r²SCAN+rVV10. RPBE and rev-vdW-DF2 are single points on the r²SCAN+rVV10 structures and lattice, and of those only rev-vdW-DF2 has dispersion. The cell keeps the untreated lattice, so a modified layer can be strained. Energies have no zero-point, thermal or spin–orbit terms, and none is a barrier. Each slab's energy had a search for lower electronic states, spin-polarised ones included. Each gas is the lowest of a few shapes, in each functional's own lowest spin, which needn't be the measured ground state.", "starting_surface": "Al₈₀, over 127.3 Å². The slab was cut from the bulk crystal, with 5 atomic layers. The lowest 2 are held at the bulk's places.", "search": "Basin hopping with short anneals, on the learned potentials PET-MAD-XS and PET-MAD-S (1.6), which have no spin, tried 14,963 structures, with the added atoms on the surface, in its bonds and beneath it. From the lowest, 400 more were tried on another learned potential. The lowest structures with other added elements were also tried here, first on a learned potential. The surface's own atoms could move, but none was added or lost. A structure didn't count if a molecule had come off, if two like added atoms had bonded, if one lay among the held atoms, or if it stood over 6 Å above the starting top. DFT calculated 20 of them and relaxed 14, with PET-MAD-S choosing the optimiser's steps. DFT ranked them without spin, apart from the few that had a search for lower states. The lowest in this cell needn't be the real surface's form, nor one that it can reach.", "known_errors": "This kind's check against measurements passed for structures, and missed for energies and levels. In r²SCAN+rVV10, 25 bond lengths of adatoms on metals, Si and Ge were off by a mean 1.3% (0.03 Å), and the commonest site was right in all 30 layers, though for I on Ni(100) the lowest structure was a rebuilt one, and not the measured overlayer. It overbound H, O, Cl and I on metals by a mean 12% of the bond to the free atom (0.41 eV in 14 cases, against a mark of 8%), and by 28% in the four with a halogen. On those 14, rev-vdW-DF2 erred by 12% and RPBE by 5%. They take the lowest calculated coverage, which can be below the measured one. In r²SCAN+rVV10, eight changes of a work function, ionisation energy or electron affinity were off by a mean 38% (0.51 eV, against a mark of 25%), and 11 of 12 measured signs were right. The largest error was 87% (2.6 eV), for O on diamond, where the search found a rebuilt layer that the real surface needn't have. Against nine measured enthalpies of reactions among main-group gases, the bare electronic energies were off by a mean 2% (0.16 eV) in r²SCAN+rVV10, 8% in RPBE, 5% in rev-vdW-DF2 and 2% in HSE06. Against four of tungsten's fluorides, which also lack spin–orbit coupling, r²SCAN+rVV10 overbound by a mean 7% (0.9 eV). Removal energies haven't been checked against measurements, and aren't etch rates. They can jump by several eV between coverages, with how well the hole heals. Of about 1,600 whose remaining atoms another calculation also reached, a fifth were over 10% lower with the rest in its lowest known form. RPBE's removal energies can be far below the others'. In one test each on Si, TiN and HfO₂, relaxing the slabs in RPBE at its own volume raised them by 1, 5 and 19% (up to 0.65 eV), which closed under a fifth of that difference. A second search, twice as hard and from another seed, ended over 0.05 eV a cell above or below the first in 3 of 78 plain overlayers, and in 33 of 76 rebuilt layers. Those 33 differed by a median 3% of the mean reaction energy (0.04 eV), and four by over 10%. On the same structures and one k-point, VASP differed from our DFT code by a mean 0.7% in both 173 reaction energies (0.01 eV) and 100 removal energies (0.03 eV). Lower structures can still have been missed. A rebuilt layer's shift of levels depends on the structure that its search ended in, which all the methods share. In 76 such layers a second search moved it by a mean 22% (0.24 eV) in r²SCAN+rVV10, and by up to 2 eV, with a change of sign. It moved 78 plain overlayers' shifts by a mean 4%, and seven of those by 0.05 to 0.5 eV.", "lowest_structure_in_r²SCAN+rVV10": "Back bonds broken in the cell: 21. Added atoms that lie beneath a neighbour: 2. Atoms other than H, N, O, S and halogens that lie over 1.2 Å from the starting places that they best match: 3 Al (up to 6.2 Å; 3 lifted by over 1.5 Å, and at most 3.3). New bonds among the surface's own atoms: 4 Al–Al.", "reaction_energies_eV (negative is downhill)": [{"reaction": "1/2 Cl₂(g) → Cl(surface)", "mean_from_the_starting_surface": {"r²SCAN+rVV10": -2.39, "RPBE": -1.98, "rev-vdW-DF2": -2.24}, "methods_on_its_sign": "they agree", "mean_from_4_to_8_in_the_cell": {"r²SCAN+rVV10": -2.42, "RPBE": -1.99, "rev-vdW-DF2": -2.27}}, {"reaction": "Cl(g) → Cl(surface)", "mean_from_the_starting_surface": {"r²SCAN+rVV10": -3.7, "RPBE": -3.27, "rev-vdW-DF2": -3.65}, "methods_on_its_sign": "they agree"}, {"reaction": "HCl(g) → Cl(surface) + 1/2 H₂(g)", "mean_from_the_starting_surface": {"r²SCAN+rVV10": -1.43, "RPBE": -1.07, "rev-vdW-DF2": -1.38}, "methods_on_its_sign": "they agree"}], "taking_off_an_atom": {"about": "The energy to take one atom of the surface into the gas, alone or with ligands from within 5 Å. PET-MAD-S ranked up to 12 unlike atoms that have enough within that reach, mostly with only their own and the nearest others, and DFT relaxed what the easiest of those left behind. That had no further search, so each value is an upper bound on its reaction's energy in this cell. A lone atom was taken from a modified site. Bonds and moves are net changes, since a like atom can drop into the hole. Only these products were tried.", "from_this_surface": [{"leaves_as": "AlCl₂(g)", "its_unpaired_electrons_in_r²SCAN+rVV10": 1, "energy_eV": {"r²SCAN+rVV10": 2.54, "RPBE": 1.83, "rev-vdW-DF2": 2.44}, "methods_on_the_sign": "they agree", "bonds_cut": {"Al–Cl": 2}, "net_bonds_gained_by_the_rest": {"Al–Cl": 1}, "its_ligands": "It had 2 of its 2 ligands already.", "atoms_tried": 12, "largest_move_of_the_rest_Å": 1.04}, {"leaves_as": "AlCl(g)", "its_unpaired_electrons_in_r²SCAN+rVV10": 0, "energy_eV": {"r²SCAN+rVV10": 2.28, "RPBE": 1.47, "rev-vdW-DF2": 1.98}, "methods_on_the_sign": "they agree", "bonds_cut": {"Al–Al": 1, "Al–Cl": 2}, "net_bonds_gained_by_the_rest": {"Al–Cl": 1}, "its_ligands": "It had 1 of its 1 ligand already.", "atoms_tried": 12, "largest_move_of_the_rest_Å": 1.28}, {"leaves_as": "AlCl₃(g)", "its_unpaired_electrons_in_r²SCAN+rVV10": 0, "energy_eV": {"r²SCAN+rVV10": 1.27, "RPBE": 0.35, "rev-vdW-DF2": 1.22}, "methods_on_the_sign": "they agree", "bonds_cut": {"Al–Cl": 2}, "its_ligands": "It had 3 of its 3 ligands already.", "atoms_tried": 8, "largest_move_of_the_rest_Å": 0.24}], "from_the_starting_surface": [{"leaves_as": "Al(g)", "its_unpaired_electrons_in_r²SCAN+rVV10": 1, "energy_eV": {"r²SCAN+rVV10": 4.15, "RPBE": 3.53, "rev-vdW-DF2": 3.69}, "methods_on_the_sign": "they agree", "bonds_cut": {"Al–Al": 8}, "atoms_tried": 1, "largest_move_of_the_rest_Å": 0.09}]}, "the_modified_layer": {"about": "All in r²SCAN+rVV10, as means over each group. For the surface's own atoms, two numbers are the values before and after the modification. Bonds are judged by distance. A back bond joins two of the starting surface's atoms, other than H and terminal groups, and counts as broken once it's 25% longer or another atom has gone into it. ICOHP (more negative for a stronger covalent bond, and not a bond energy) and the bond order ICOBI come from our DFT code's own, still provisional projection, and compare only between bonds of the same elements. Bader's charges are left out where their basins are in doubt. Löwdin's depend on the projection, and show only trends.", "added_atoms": [{"atoms": "4 Cl, bonded to 1 Al", "height_over_those_Å": 1.41, "Löwdin_charge_e": -0.27, "Cl–Al": {"length_Å": 2.092, "ICOHP_eV": -7.24, "ICOBI": 0.93}}, {"atoms": "2 Cl, bonded to 2 Al", "height_over_those_Å": 0.92, "Löwdin_charge_e": -0.18, "Cl–Al": {"length_Å": 2.373, "range_Å": [2.24, 2.56], "ICOHP_eV": -4.18, "ICOBI": 0.52}}, {"atoms": "2 Cl, bonded to 2 Al, with at least one of those over 0.6 Å above it", "height_over_those_Å": 0.5, "Löwdin_charge_e": -0.16, "Cl–Al": {"length_Å": 2.321, "range_Å": [2.21, 2.48], "ICOHP_eV": -4.52, "ICOBI": 0.54}}], "lowest_and_highest_added_atom_over_the_starting_top_Å": [1.89, 5.1], "mean_distance_to_the_nearest_like_added_atom_Å": {"Cl": 3.6}, "the_surface's_atoms": [{"atoms": "4 Al, bonded to 1 Cl of the added atoms", "rise_Å": 0.0, "Bader_charge_e": [0.0, null], "change_of_Löwdin_charge_e": 0.17, "back_bonds_an_atom": {"before": 8.0, "kept": 6.8, "broken": 1.2}, "kept_back_bonds": {"to": "Al", "length_Å": [2.843, 2.829], "ICOHP_eV": [-1.97, -2.11], "ICOBI": [0.307, 0.328]}}, {"atoms": "1 lifted Al, bonded to 1 Cl of the added atoms", "rise_Å": 1.64, "Bader_charge_e": [0.0, null], "change_of_Löwdin_charge_e": 0.35, "back_bonds_an_atom": {"before": 8.0, "kept": 0.0, "broken": 8.0, "new": {"Al": 4.0}}}, {"atoms": "1 lifted Al, bonded to 3 Cl of the added atoms", "rise_Å": 2.04, "Bader_charge_e": [0.0, null], "change_of_Löwdin_charge_e": 0.69, "back_bonds_an_atom": {"before": 8.0, "kept": 1.0, "broken": 7.0}, "kept_back_bonds": {"to": "Al", "length_Å": [2.82, 2.535], "ICOHP_eV": [-2.58, -4.36], "ICOBI": [0.39, 0.663]}}, {"atoms": "1 lifted Al, bonded to 4 Cl of the added atoms", "rise_Å": 3.29, "Bader_charge_e": [0.0, null], "change_of_Löwdin_charge_e": 0.89, "back_bonds_an_atom": {"before": 8.0, "kept": 0.0, "broken": 8.0}}], "broken_back_bonds_in_the_cell": 21}, "levels_eV": {"work_function_before_and_after": {"r²SCAN+rVV10": [4.42, 5.44], "RPBE": [4.24, 5.29], "rev-vdW-DF2": [4.44, 5.49]}, "its_change": {"r²SCAN+rVV10": 1.02, "RPBE": 1.05, "rev-vdW-DF2": 1.05}}, "other_structures": {"others_that_r²SCAN+rVV10_relaxed_to_within_0.01_to_0.2_eV_a_cell": 6, "some_with_other_sites_or_bonds (which needn't be the next lowest)": [{"r²SCAN+rVV10_energy_above_this_one_eV_a_cell": 0.14, "added_atoms": "5 Cl bonded to 2 Al; 3 Cl bonded to 1 Al. Broken bonds of the surface's own: 20. New ones: 4."}, {"r²SCAN+rVV10_energy_above_this_one_eV_a_cell": 1.86, "added_atoms": "8 Cl bonded to 2 Al. Broken bonds of the surface's own: 0."}]}, "structure": {"about": "Relaxed in r²SCAN+rVV10, in Cartesian Å, and without its 48 deepest atoms.", "cell": [[11.281, 0.0, 0.0], [0.0, 11.281, 0.0], [0.0, 0.0, 27.0]], "added": ["Cl 1.24 5.98 15.16", "Cl 7.05 7.38 13.89", "Cl 8.48 0.02 13.79", "Cl 10.12 4.03 13.29", "Cl 10.98 7.32 12.32", "Cl 5.68 4.63 12.09", "Cl 2.06 4.79 12.02", "Cl 4.10 7.87 11.95"], "others": ["Al 0.36 5.48 13.34", "Al 6.10 6.87 12.10", "Al 8.47 0.00 11.69", "Al 4.19 9.66 10.13", "Al 6.99 4.26 10.08", "Al 9.99 7.02 10.06", "Al 4.21 1.16 10.06", "Al 9.75 4.25 10.03", "Al 1.43 1.41 10.03", "Al 6.99 1.47 10.02", "Al 9.93 1.46 10.01", "Al 6.97 9.89 9.99", "Al 1.44 9.96 9.99", "Al 9.92 9.86 9.98", "Al 1.26 4.14 9.93", "Al 7.27 7.10 9.86", "Al 5.59 2.85 8.09", "Al 2.80 5.61 8.08", "Al 2.84 2.80 8.07", "Al 0.04 8.43 8.07", "Al 5.63 5.65 8.06", "Al 2.82 8.43 8.06", "Al 11.26 5.65 8.04", "Al 5.60 8.44 8.03", "Al 8.46 0.01 7.99", "Al 8.46 2.81 7.99", "Al 0.00 0.01 7.98", "Al 5.63 0.01 7.97", "Al 8.48 8.50 7.96", "Al 2.82 0.00 7.95", "Al 8.49 5.61 7.94", "Al 11.24 2.79 7.93"]}, "run_times": ["r²SCAN+rVV10 relaxation of the starting surface in our DFT code, with other functionals' single points (80 atoms): 483 s on 16 vCPUs (AMD EPYC).", "r²SCAN+rVV10 relaxations of a gas in our DFT code, with other functionals' single points, 8 runs (1 to 4 atoms): 29 to 1,596 s each on 8 vCPUs (AMD EPYC, Intel Xeon).", "relaxations with the treatment undone, on the learned potential PET-MAD-S (1.6): 32 s on 32 vCPUs (AMD EPYC 9755).", "r²SCAN+rVV10 relaxations of the surfaces that products leave behind, in our DFT code, with other functionals' single points, 2 runs (79 to 84 atoms): 446 to 2,524 s each on 32 vCPUs (AMD EPYC 9755, Intel Xeon).", "basin hopping on the learned potentials PET-MAD-XS and PET-MAD-S (1.6), 2 runs (88 atoms): 1,101 to 2,489 s each on 16 vCPUs (AMD EPYC, Intel Xeon).", "random changes to structures, with no calculation, 2 runs: 6 to 8 s each on 4 vCPUs (AMD EPYC).", "relaxations with a learned potential, and not DFT, 5 runs (88 atoms): 2 to 33 s each on one shared H100.", "r²SCAN+rVV10 relaxations of a coverage's candidates in our DFT code, with other functionals' single points (88 atoms): 2,116 s on 32 vCPUs (Intel Xeon).", "a look for atoms to remove, on the learned potential PET-MAD-S (1.6): 58 s on 32 vCPUs (AMD EPYC 9755)."]}